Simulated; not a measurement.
{"formula": "Na3Bi2ScTe6", "space_group": "C2/m", "property": "band gap", "method": {"name": "HSE06, without phonons or spin–orbit coupling, but for the values that name the coupling", "program": "dft", "known_error": "In our tests on 56 compounds of Tl, Pb or Bi, HSE06 without spin–orbit coupling missed the measured gap by 0.5 eV on average, and was usually too wide."}, "notes": ["HSE06's band edges were sought on its k-mesh, at points where the ground state's bands lie at or near their edges, and where its own levels pointed to a narrower gap. So a place that symmetry doesn't fix is usually taken from those bands, and is only rough.", "The change that spin–orbit coupling makes to the gap is from HSE06 made self-consistent with it.", "In our tests on 16 gaps under 4 eV, HSE06 with the coupling was 0.2 eV narrower than measured on average, and it can be 1 eV narrower in an ionic crystal.", "Coordinates of k are in the reciprocal axes of the conventional cell."], "values": {"band_gap_eV": 2.03, "gap_type": "indirect", "valence_top_at": "zone-boundary point k = (0, 1, 0)", "conduction_bottom_at": "near k = (0, 0, 0.33)", "least_direct_gap_eV": 2.27, "least_direct_gap_at": "zone-boundary point k = (0, 1, 0)", "band_gap_with_spin_orbit_eV": 1.24, "least_direct_gap_with_spin_orbit_eV": 1.53}, "structure": {"cell": {"a": 7.608, "b": 13.184, "c": 7.854, "beta": 108.87}, "sites": [["Na", "2a", 0, 0, 0], ["Na", "4g", 0, 0.3228, 0], ["Bi", "4h", 0, 0.1649, 0.5], ["Sc", "2d", 0, 0.5, 0.5], ["Te", "4i", 0.2619, 0, 0.7353], ["Te", "8j", 0.2355, 0.3414, 0.732]], "relaxed_in": "r²SCAN+rVV10", "starting_structure": "a calculated one from the Alexandria database"}, "ground_state": {"method": "r²SCAN+rVV10", "program": "dft", "energy_above_hull_meV_per_atom": 6, "band_gap_eV": 1.73, "band_gap_with_spin_orbit_eV": 1.08, "magnetic_order": "none"}, "run_times": {"this_property": ["HSE06 single point with band energies, 2 runs (12 atoms): 19 s (18 k-points, bands at 3 k-points) and 34 s (3×3×3 k-mesh, bands at 10 k-points) on 16 vCPUs (Intel Xeon).", "HSE06+SOC single point with band energies (12 atoms, 18 k-points, bands at 3 k-points): 97 s on 32 vCPUs (Intel Xeon).", "Together these used 66 vCPU-minutes."]}}